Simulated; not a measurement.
{"formula": "Ca2RuSn2", "space_group": "C2/m", "property": "electric field gradients and quadrupole couplings", "method": {"name": "r²SCAN", "program": "dft", "known_error": "In our tests on 74 crystals, 83 quadrupole couplings of various elements lay typically 10% from the measured ones, and within 25% four times in five, though small ones can be far off."}, "notes": ["The gradients are for atoms at rest. Vzz is the tensor's principal value of largest size. A coupling is the size of eQVzz/h, for the isotope's tabulated quadrupole moment Q (Stone, IAEA, INDC(NDS)-0833, 2021). A site's number counts its element's sites in the structure's order.", "Spin–orbit coupling is left out, which can move the gradients at and beside Sn. In our tests it moved some heavy elements' by next to nothing, and Bi's in Bi₂Se₃ by over half."], "caution": "Some of these results are doubtful; see the notes after them.", "structure": {"cell": {"a": 11.32, "b": 4.662, "c": 11.181, "beta": 119.45}, "sites": [["Ca", "4i", 0, 0, 0.1668], ["Ca", "4i", 0.1857, 0, 0.605], ["Ru", "4i", 0.277, 0, 0.1237], ["Sn", "4i", 0.3414, 0, 0.9277], ["Sn", "4i", 0.4965, 0, 0.6312]], "relaxed_in": "r²SCAN", "starting_structure": "a calculated one from the Open Quantum Materials Database"}, "values": {"sites": {"Ca1": {"Vzz_1e21_V_per_m2": -1.36, "asymmetry": 0.43, "Vzz_axis": "towards a neighbouring Sn", "isotope": "43Ca", "quadrupole_coupling_size_MHz": 1.34, "highest_NQR_line_MHz": 0.282}, "Ca2": {"Vzz_1e21_V_per_m2": -0.86, "asymmetry": 0.45, "Vzz_axis": "towards a neighbouring Sn", "isotope": "43Ca", "quadrupole_coupling_size_MHz": 0.852, "highest_NQR_line_MHz": 0.179}, "Ru": {"Vzz_1e21_V_per_m2": -4.56, "asymmetry": 0.09, "isotope": "101Ru", "quadrupole_coupling_size_MHz": 50.7, "highest_NQR_line_MHz": 15.2}, "Sn1": {"Vzz_1e21_V_per_m2": 15.3, "asymmetry": 0.8}, "Sn2": {"Vzz_1e21_V_per_m2": 12.2, "asymmetry": 0.51}}}, "ground_state": {"method": "r²SCAN", "program": "dft", "energy_above_hull_meV_per_atom": 83, "magnetic_order": "none"}, "notes_on_the_results": {"notes": ["At Ru, Sn1 and Sn2, a coarser mesh of k-points may change the gradient by up to a quarter, or by 0.04 × 10²¹ V/m² where it is small.", "Where the asymmetry is near 1, Vzz's sign and axis say little."]}, "run_times": {"this_property": ["r²SCAN single point with electric field gradients, 2 runs (10 atoms): 25 s (882 k-points) and 31 s (1,620 k-points) on 16 vCPUs (AMD EPYC)."]}}